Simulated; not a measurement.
{"formula": "Nb3Si2", "space_group": "P4/mbm", "property": "thermal expansion", "method": {"name": "the quasi-harmonic approximation to first order (Grüneisen's relation), by finite displacements in r²SCAN", "program": "The DFT code for the forces and stresses, with our own scripts for the phonons and their sums", "known_error": "In our test of r²SCAN on 24 metals, mostly elements, the mean coefficient near 300 K was typically 10% from the measured one, and nine in ten were within 27%, while along an axis r²SCAN and PBEsol differed by up to 7 × 10⁻⁶/K in seven metals, and by 17 in a layered one."}, "notes": ["The phonons are frozen waves at 2 special wavevectors, in supercells of up to 20 atoms, with the crystal pulled and pushed by up to 0.8%.", "The modes and the stiffness are kept as at 0 K, so above 300 K a real crystal's coefficient usually rises further than these do.", "The full quasi-harmonic approximation, which lets the crystal soften as it swells and here, as a simplification, takes each frequency as a straight line in the strain, is no surer than the first order.", "In our test, a finer set of wavevectors typically moved the Grüneisen parameter of a group of modes by under 0.1, but by up to 0.4, and its mean frequency by up to 6%.", "The listed modes are at the volume of 0 K, and their Grüneisen parameters are for pressure from all sides. A single mode's is less sure than a group's, above all at a low frequency.", "In a metal the axes are much less sure than their mean.", "Left out are defects, melting and other changes of phase, and any anharmonicity beyond the modes' shift with strain.", "A mean coefficient is over the directions, and at one temperature unless a range is named. The bulk moduli are Reuss's bound. Those at 0 and 300 K are the static lattice's at those temperatures' volumes, so they have only the softening that comes from swelling. The modes are grouped by frequency, and their Grüneisen parameters are weighted by heat capacity. Those, the thermal pressures and any compliances are at the volume of 0 K with zero-point motion, and the mean coefficient is the thermal pressure over three times the modulus there."], "values": {"mean_linear_expansion_at_300_K_1e-6_per_K": 6.5, "expansion_by_axis_at_300_K_1e-6_per_K": {"a": 7.1, "b": 7.1, "c": 5.3}, "thermal_pressure_by_axis_at_300_K_MPa_per_K": {"a": 4.2, "b": 4.2, "c": 3.4}, "compliances_at_0_K_per_TPa": {"S11 + S12": 2.53, "S13": -1.04, "S33": 4.12}, "mean_linear_expansion_by_temperature_1e-6_per_K": {"100 K": 3.3, "200 K": 5.7, "300 K": 6.5, "400 K": 6.9, "500 K": 7.1, "700 K": 7.3, "1000 K": 7.4, "1300 K": 7.5}, "mean_linear_expansion_from_300_to_1000_K_1e-6_per_K": 7.2, "fully_quasi_harmonic_expansion_at_300_K_1e-6_per_K": 6.7, "mean_gruneisen_parameter_at_300_K": 1.68, "mean_frequency_by_third_of_the_modes_cm-1": {"lowest": 143, "middle": 223, "highest": 381}, "gruneisen_parameter_by_third_of_the_modes": {"lowest": 1.7, "middle": 1.8, "highest": 1.6}, "part_of_mean_expansion_by_third_of_the_modes_1e-6_per_K": {"lowest": 2.4, "middle": 2.3, "highest": 1.7}, "thermal_pressure_at_300_K_MPa_per_K": 3.9, "zero_point_swelling_percent_of_volume": 0.39, "volume_at_300_K_Å3_per_atom": 15.99, "density_at_300_K_g_per_cm3": 6.95, "static_bulk_modulus_GPa": 202, "bulk_modulus_at_0_K_GPa": 199, "bulk_modulus_at_300_K_GPa": 196, "heat_capacity_at_constant_pressure_at_300_K_J_per_K_mol_atoms": 22.5, "specific_heat_at_300_K_J_per_g_K": 0.336, "electrons_part_of_heat_capacity_J_per_K_mol_atoms": 0.4, "calculated_wavevectors": [{"at": "X", "percent_of_zone": 50.0, "modes_as_cm-1_and_gruneisen_parameter": [[89, 1.6], [89, 1.6], [100, 1.6], [100, 1.6], [144, 1.8], [144, 1.8], [151, 1.8], [151, 1.8], [155, 1.7], [155, 1.7], [182, 1.98], [182, 1.98], [188, 2.21], [188, 2.21], [198, 1.69], [198, 1.69], [201, 1.55], [201, 1.55], [324, 1.56], [324, 1.56], [350, 1.54], [350, 1.54], [356, 1.65], [356, 1.65], [370, 1.48], [370, 1.48], [384, 1.48], [384, 1.48], [454, 1.7], [454, 1.7]]}, {"at": "R", "percent_of_zone": 50.0, "modes_as_cm-1_and_gruneisen_parameter": [[126, 1.9], [126, 1.9], [147, 1.5], [147, 1.5], [167, 1.4], [167, 1.4], [175, 1.66], [175, 1.66], [175, 2.4], [175, 2.4], [179, 1.48], [179, 1.48], [190, 1.92], [190, 1.92], [210, 2.06], [210, 2.06], [218, 1.68], [218, 1.68], [344, 1.65], [344, 1.65], [354, 1.48], [354, 1.48], [360, 1.32], [360, 1.32], [369, 1.54], [369, 1.54], [370, 1.57], [370, 1.57], [444, 1.79], [444, 1.79]]}]}, "structure": {"cell": {"a": 6.732, "c": 3.502}, "sites": [["Nb", "2a", 0, 0, 0], ["Nb", "4h", 0.1718, 0.6718, 0.5], ["Si", "4g", 0.3729, 0.8729, 0]], "relaxed_in": "r²SCAN", "starting_structure": "a calculated one from the Materials Project"}, "ground_state": {"method": "r²SCAN", "program": "dft", "energy_above_hull_meV_per_atom": 16, "magnetic_order": "none"}, "notes_on_the_results": {"notes": ["The wavevectors were chosen by the learned potentials PET-OMAD and PET-MAD, which give 8.8 and 7.4 × 10⁻⁶/K for the mean coefficient at 300 K, on structures that the potentials relaxed and DFT didn't. In our tests such a set typically missed a denser one's mean coefficient by 1%, and one time in ten by 4%, and an axis by three times as much.", "No mode at these wavevectors has a negative Grüneisen parameter.", "In DFT the crystal has no imaginary mode at the wavevectors that were calculated for these numbers, near the volume that zero-point motion gives it. The electrons are smeared by 0.25 eV, which can hide an instability that comes from states near the Fermi level. The crystal is stable throughout the zone in the learned potentials PET-OMAD, PET-MAD and PET-OMat, on structures that the potentials relaxed and DFT didn't.", "A separate calculation of its harmonic spectrum, by frozen waves, found no imaginary mode at its own wavevectors."]}, "run_times": {"this_property": ["The learned potential PET-OMAD, relaxation, and quasi-harmonic phonons in supercells (10-atom unit cell): 75 s on 4 vCPUs (AMD EPYC).", "The learned potential PET-MAD, relaxation, and quasi-harmonic phonons in supercells (10-atom unit cell): 2.1 min on 4 vCPUs (AMD EPYC).", "The learned potential PET-OMat, relaxation, and quasi-harmonic phonons in supercells (10-atom unit cell): 76 s on 4 vCPUs (AMD EPYC).", "r²SCAN single point, 14 runs (10 atoms, 384 k-points): 15 to 19 s each on 4 vCPUs (AMD EPYC), summing to 3.8 min.", "r²SCAN single point, 36 runs (20 atoms): from 11 s (80 k-points) to 24 s (120 k-points) on 16 vCPUs (AMD EPYC), summing to 10 min.", "Together these used 3.3 vCPU-hours."]}}